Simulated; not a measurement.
{"formula": "Zr2Sb", "space_group": "C2/m", "property": "electric field gradients and quadrupole couplings", "method": {"name": "r²SCAN", "program": "dft", "known_error": "In our tests on 74 crystals, 83 quadrupole couplings of various elements lay typically 10% from the measured ones, and within 25% four times in five, though small ones can be far off."}, "notes": ["The gradients are for atoms at rest. Vzz is the tensor's principal value of largest size. A coupling is the size of eQVzz/h, for the isotope's tabulated quadrupole moment Q (Stone, IAEA, INDC(NDS)-0833, 2021). A site's number counts its element's sites in the structure's order.", "Spin–orbit coupling is left out, which can move the gradients at and beside Sb. In our tests it moved some heavy elements' by next to nothing, and Bi's in Bi₂Se₃ by over half."], "caution": "Some of these results are doubtful; see the notes after them.", "values": {"sites": {"Zr1": {"Vzz_1e21_V_per_m2": null}, "Zr2": {"Vzz_1e21_V_per_m2": -7.74, "asymmetry": 0.01, "isotope": "91Zr", "quadrupole_coupling_size_MHz": 32.9, "highest_NQR_line_MHz": 9.88}, "Sb": {"Vzz_1e21_V_per_m2": -2.49, "asymmetry": 0.05, "Vzz_axis": "along c (towards a neighbouring Zr)", "isotope": "121Sb", "quadrupole_coupling_size_MHz": 32.7, "highest_NQR_line_MHz": 9.81}}}, "structure": {"cell": {"a": 5.789, "b": 5.786, "c": 8.12, "beta": 90.73}, "sites": [["Zr", "4g", 0, 0.2496, 0], ["Zr", "4i", 0.2419, 0, 0.6337], ["Sb", "4i", 0.2549, 0, 0.2713]], "relaxed_in": "r²SCAN", "starting_structure": "a calculated one from the Alexandria database"}, "ground_state": {"method": "r²SCAN", "program": "dft", "energy_above_hull_meV_per_atom": 13, "magnetic_order": "none"}, "notes_on_the_results": {"notes": ["In 10²¹ V/m², Vzz comes out as −0.17 (asymmetry 0.19) at Zr1. That isn't given as a value, since it changes much with the k-points.", "By Löwdin's projections, Sb's p orbital along the axis of Vzz holds 1.27 electrons, and the two across it 1.25 each on average. These counts move charge from anions to cations, so they compare only between sites with like neighbours, and to about 0.03 electron. In our tests an imbalance of under 0.2 electron followed the gradient poorly.", "At Zr2, a coarser mesh of k-points may change the gradient by up to a quarter, or by 0.04 × 10²¹ V/m² where it is small.", "The remaining notes are on the crystal's structure and ground state.", "The crystal lies 13 meV per atom above another structure of this formula, one from the Materials Project in space group I4/mmm."]}, "run_times": {"this_property": ["r²SCAN single point with electric field gradients, 2 runs (6 atoms): 17 s (2,800 k-points) and 20 s (1,352 k-points) on 16 vCPUs.", "r²SCAN single point (6 atoms, 648 k-points): 47 s on 4 vCPUs (Intel Xeon).", "Together these used 13 vCPU-minutes."]}}